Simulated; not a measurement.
{"formula": "Mg3Al14O24", "space_group": "Cm", "property": "spontaneous polarisation and its reversal", "method": {"name": "r²SCAN, by the Berry phase along a path from a relaxed non-polar structure, at 0 K", "program": "The DFT code, with our own scripts for that structure, the path, the branch and the barrier", "known_error": "The error of these figures isn't known, since our tests against measurement counted no such run."}, "notes": ["References were sought only in the crystal's primitive cell. An antipolar order that needs a larger cell wasn't tried, and could lie far lower, even below the crystal.", "The search can miss a real ferroelectric, as in our tests it did NaNO₂, which reverses by turning its groups.", "The remaining notes are on the crystal's structure and ground state.", "The gap in r²SCAN is typically 20 to 30% too narrow, by our tests."], "caution": "Some of these results are doubtful; see the notes after them.", "values": {"spontaneous_polarisation_μC_per_cm2": null, "switching_barrier_upper_bound_meV_per_atom": null, "polar_well_depth_upper_bound_meV_per_atom": null, "ideal_switching_field_upper_bound_MV_per_cm": null}, "structure": {"cell": {"a": 18.573, "b": 5.679, "c": 8.019, "beta": 114.62}, "sites": [["Mg", "2a", 0, 0, 0], ["Mg", "2a", 0.1724, 0, 0.4174], ["Mg", "2a", 0.5067, 0, 0.755], ["Al", "2a", 0.0913, 0, 0.7106], ["Al", "2a", 0.3333, 0, 0.3383], ["Al", "2a", 0.4166, 0, 0.0467], ["Al", "2a", 0.588, 0, 0.2076], ["Al", "2a", 0.668, 0, 0.672], ["Al", "2a", 0.752, 0, 0.3736], ["Al", "2a", 0.8396, 0, 0.0851], ["Al", "2a", 0.9195, 0, 0.5448], ["Al", "4b", 0.004, 0.2481, 0.3804], ["Al", "4b", 0.1732, 0.2453, 0.0374], ["Al", "4b", 0.3337, 0.242, 0.7231], ["O", "2a", 0.0773, 0, 0.462], ["O", "2a", 0.0963, 0, 0.953], ["O", "2a", 0.2467, 0, 0.1356], ["O", "2a", 0.2669, 0, 0.6333], ["O", "2a", 0.4134, 0, 0.8079], ["O", "2a", 0.4235, 0, 0.2989], ["O", "2a", 0.5816, 0, 0.4526], ["O", "2a", 0.5979, 0, 0.9872], ["O", "2a", 0.7517, 0, 0.1263], ["O", "2a", 0.7557, 0, 0.6238], ["O", "2a", 0.9064, 0, 0.7604], ["O", "2a", 0.9242, 0, 0.3048], ["O", "4b", 0.0005, 0.2216, 0.608], ["O", "4b", 0.0052, 0.2798, 0.151], ["O", "4b", 0.1614, 0.2519, 0.7937], ["O", "4b", 0.1711, 0.2807, 0.279], ["O", "4b", 0.3358, 0.2706, 0.4615], ["O", "4b", 0.3471, 0.2528, 0.9654]], "relaxed_in": "r²SCAN", "starting_structure": "a calculated one from the Materials Project"}, "ground_state": {"method": "r²SCAN", "program": "dft", "energy_above_hull_meV_per_atom": 21, "magnetic_order": "none"}, "notes_on_the_results": {"notes": ["This run failed a check, so its figures are only in these notes, as calculated, and aren't given as values. The route that was found is so long and so high that it says little of the crystal's own polarisation.", "The polarisation came out as 36.4 μC/cm², along [0.08 0 −1]. The polarisation is the change from the reference, a non-polar structure halfway to the reversed crystal, on the one branch that the Berry phase follows over 11 points of a path from there to the crystal, which are interpolated and not relaxed. It is the charge that this route carries, and one that moves other atoms, or turns whole molecules, can give another size or the opposite sign.", "Relaxed with its symmetry held, the reference has space group P-1, and came out 180 meV per atom above the crystal.", "With its own axes and origin, it has a = 5.756 Å, b = 8.843 Å, c = 8.899 Å, alpha = 63.3°, beta = 76.16° and gamma = 79.45°, with Mg at 1a (0, 0, 0), Mg at 2i (0.3212, 0.8156, 0.8342), Al at 2i (0.0386, 0.7007, 0.297), Al at 2i (0.1299, 0.4527, 0.8706), Al at 2i (0.1829, 0.89, 0.45), Al at 2i (0.1862, 0.1721, 0.1657), Al at 2i (0.3185, 0.1027, 0.556), Al at 2i (0.3718, 0.5441, 0.1336), Al at 2i (0.481, 0.2384, 0.7594), O at 2i (0.0433, 0.0004, 0.756), O at 2i (0.066, 0.6465, 0.9075), O at 2i (0.0767, 0.5146, 0.2614), O at 2i (0.1165, 0.1317, 0.4083), O at 2i (0.2216, 0.1933, 0.9427), O at 2i (0.2422, 0.709, 0.4092), O at 2i (0.2626, 0.7896, 0.0904), O at 2i (0.2658, 0.2735, 0.6154), O at 2i (0.3878, 0.8706, 0.5847), O at 2i (0.4082, 0.3584, 0.0859), O at 2i (0.4222, 0.4621, 0.7496) and O at 2i (0.435, 0.9923, 0.2457).", "From the reference to the crystal, the crystal's sites move along the polarisation by Mg1 −0.11, Mg2 +0.27, Mg3 −0.03, Al1 −0.11, Al2 +1.05, Al3 −0.12, Al4 +0.97, Al5 +0.97, Al6 −0.10, Al7 −0.89, Al8 +0.85, Al9 +0.14, Al10 −0.01, Al11 −0.03, O1 +0.08, O2 −0.12, O3 +0.25, O4 −0.21, O5 −0.10, O6 −0.30, O7 +0.22, O8 −0.42, O9 +0.31, O10 −0.25, O11 +0.15, O12 −0.19, O13 −0.07, O14 +0.14, O15 +0.14, O16 +0.08, O17 +0.29 and O18 −0.28 Å, measured from the mean of the O atoms. The largest shift in any direction is 1.46 Å, of Al.", "Barrier to reversal: at most 321 meV per atom, at 48% of the way from the crystal to the reference. The points between the two are interpolated and not relaxed, so the hump may be far smaller or absent on a better path, and another route could be easier. Without the hump, the barrier would be the reference's own height.", "Ideal switching field: at most 486 MV/cm, from the path's steepest slope of the energy against the polarisation, with the whole crystal turning over at once. Real crystals switch at far lower fields, by moving the walls between domains, if they don't break down first.", "The path has a gap at every point that was calculated, and the reference's is 5.66 eV.", "The search found only far references, which take a large shear, or a shift of over 1.2 Å for some atom or 0.56 Å as a root mean square. A real crystal may well not switch by so long a route.", "A path with a barrier of over 300 meV per atom doesn't show that a field could reverse the crystal."]}, "run_times": {"this_property": ["r²SCAN relaxation, 2 runs (41 atoms, 36 k-points): 15 s (2 steps) and 23 s (9 steps) on 16 vCPUs (AMD EPYC).", "r²SCAN single point (41 atoms, 112 k-points): 20 s on 16 vCPUs (AMD EPYC).", "r²SCAN single point with band energies, 2 runs (41 atoms, 36 k-points): 14 s (bands at 29 k-points) and 25 s (bands at 112 k-points) on 16 vCPUs (AMD EPYC).", "r²SCAN single point with Berry-phase polarisation, 11 runs (41 atoms, 75 k-points): 18 to 29 s each on 16 vCPUs (AMD EPYC), summing to 4.7 min.", "Together these used 1.7 vCPU-hours."]}}